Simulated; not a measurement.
{"film": "amorphous In–Ga–Zn oxide (In:Ga:Zn = 1:4:1)", "defect": "one added H", "method": "Plane-wave PAW DFT in VASP 6.6.1, with the potentials In_d, Ga_d_GW, Zn, O and H, at 450 eV, in a periodic amorphous cell of about 72 metal atoms, made self-consistent at the one k-point (¼, ¼, ¼). Each run begins with a rough one in PBEsol, which in a charged cell gives a BRMIX warning, as it starts from neutral atoms. Every run is a single point at a structure that r²SCAN relaxed in our DFT code, in a cell that a learned potential had quenched. A defect's structure is a minimum from a search about one site. It needn't be the lowest there, nor its charge the stable one. The cell has one defect for about 100 O, and a uniform background cancels any charge. Its O are matched to the perfect film's by the least movement, which also names any vacant site, and a distance from the defect is from the nearest of that site and its H. r²SCAN and LAK are meta-GGAs, and HSE06 is a screened hybrid. A shift is a core electron's binding energy, as XPS sees it, less its element's mean in the perfect cell. An initial-state shift has no hole, and is that of the depth of r²SCAN's 1s level, for the metals too. A shift with the hole comes from the cost in total energy of taking an electron from one atom's O 1s, In 3d, Ga 2p or Zn 2p shell and out of the cell, while the valence electrons relax, without spin, and the atoms and the other core electrons are held. That cost less the 1s level's depth is set against its mean over eight O, or two atoms of that metal, drawn at random from the perfect cell, and the difference is added to the initial-state shift. A defect's cell is aligned with the perfect one on the levels of the half of the atoms that lie furthest from the defect. The atoms described are any hydroxyl's O, the nearest metal to any H on metal and, where electrons are trapped, the nearby metal or pair of metals whose spheres gain most s electrons in r²SCAN. Beside an H, those must also match the metals that hold the electrons in our DFT code. If that leaves no O or no metal, the most changed one is added, which is that within 4 Å whose 1s level the defect moves most, up or down. In, Ga and Zn count as bonded to O within 2.65, 2.35 and 2.5 Å, and to H within 2.45, 2.2 and 2.25, and H to O within 1.3.", "film's_making": "The film is modelled by 8 cubic, periodic and stoichiometric cells of 174 atoms, with no surface and no hydrogen of their own. A learned potential cooled each from a melt, at 10 K/ps from 1,900 to 700 K, at no pressure. r²SCAN relaxed the cells to zero pressure, though a cube keeps a shear stress of about 1 GPa, and aged them: it put a vacancy (neutral, and +2) or a proton at each O, or a hydride beside each metal atom, relaxed, undid that and relaxed again, and kept any form that was over 0.04 eV lower with no O–O or metal–metal bond. A wider search can still find lower ones. A sputtered or ALD film isn't made so, and its structure may differ.", "known_errors": "An initial-state shift can have the wrong sign beside a defect: in our first 450 or so defects, r²SCAN's hole added 0.4 to 1.0 eV at a hydroxyl, and took 0.3 to 1.0 eV from a metal with trapped electrons, 0.2 ± 0.1 from a hydride's metal and 0.1 ± 0.2 from an O beside a vacancy. Beside a charged defect that was alone, with no free carriers, the shifts would be roughly 0.2 eV higher for each positive charge and lower for each negative one, which can be 100% of them, and that isn't added. The few drawn atoms leave the zero of the shifts with a hole unsure by about 0.04 eV, or 8% of a shift of 0.5 eV. In five defects' cells, a cutoff of 600 eV or four k-points moved r²SCAN's shifts by at most 0.01 eV, or 2% of their mean size. Between gases, such shifts were within about 5% of those of PySCF with all electrons, though each metal had only two or three gases. No larger cell was tried, and no second code has repeated a film.", "lab_check": "Against hydroxyls' measured O 1s shifts in eight crystalline hydroxides and oxyhydroxides, r²SCAN's were 14% (0.16 eV) off on average, mostly too small, which passes our bar of 25%. LAK's and HSE06's were 12% off. In amorphous InGaZnO₄, ZnGa₂O₄ and ZnAl₂O₄, seven separations of O 1s from a metal's line, less the same in that metal's own oxide, were 92% (0.23 eV) off in r²SCAN, which misses that bar, though the sources themselves scatter by 0.1 to 0.3 eV. The shifts of metal–metal bonds in GaSe and InSe had the right sign and were 33% too small, but are too few for a test. No shift at a vacancy or a hydride was checked.", "series": "XPS shifts: added H atoms in amorphous In–Ga–Zn oxide (In:Ga:Zn = 1:4:1)", "cell": {"name": "cell 1, site 108", "atoms_with_no_defect": "In12 Ga48 Zn12 O102", "side_Å": 12.91, "film's_density_g/cm³": 5.53}, "charge": "−1", "hydrogen_is": "H on metal", "atoms_within_4_Å_of_the_defect_or_described_below,_by_their_numbers_in_this_cell,_xyz_in_Å": "H 174: 0.00 0.00 0.00; Zn 69: 0.35 0.77 -1.34; Ga 19: -0.20 0.93 1.52; O 165: -2.06 0.96 0.71; O 160: 0.75 -0.48 2.26; Ga 47: -2.48 -0.88 0.58; O 122: 2.19 -0.70 -1.40; O 116: 1.11 2.23 1.07; O 138: -1.38 -2.04 1.45; O 129: -0.42 -0.10 -2.90; O 162: -0.59 2.82 -1.16; O 121: 1.79 2.00 -1.76; Ga 43: 2.99 -1.59 0.04; O 100: -2.89 -1.37 -1.24; Ga 40: -2.26 2.57 -0.30; O 108: -0.10 -2.71 -2.15; Ga 24: 1.34 -1.67 -2.77; O 127: 1.94 -2.95 0.67; Ga 49: -0.14 -1.93 3.05; Ga 54: 1.02 3.46 -0.44; O 113: -0.91 1.47 3.21; Ga 30: -2.06 -0.95 -2.92; O 81: 3.52 -0.54 1.43; Ga 16: 2.53 -0.69 3.00", "about_this_form": ["This form came from a search for H on metal, which usually isn't the lowest at this charge: in r²SCAN a hydroxyl beside a metal–metal bond is often lower."], "atoms": [{"line": "O 1s of atom 165", "is": "the most changed O within 4 Å", "neighbours_(and_how_many_O_each_metal_has)": "Ga at 1.89 Å (4 O), Ga at 1.91 Å (5 O), Ga at 2.03 Å (4 O)", "from_the_defect_Å": 2.38, "in_the_perfect_film": "Ga at 1.94 Å (4 O), Ga at 1.95 Å (4 O), Ga at 2.06 Å (5 O), Zn at 2.31 Å (5 O)", "moved_from_there_Å": 0.81, "initial-state_shift_in_r²SCAN_eV": 0.4, "of_which_the_change_from_the_perfect_film_eV": -0.92, "shift_with_the_hole_eV": {"r²SCAN": 0.29, "LAK": 0.28, "HSE06": 0.29}}, {"line": "Zn 2p of atom 69", "is": "the nearest metal to an H on metal", "neighbours": "O at 1.94, 1.95, 2.26 and 2.36 Å; H at 1.58 Å; nearest metal Ga at 2.92 Å", "from_the_defect_Å": 1.58, "in_the_perfect_film": "O at 1.91, 1.97, 2.11, 2.31 and 2.41 Å; nearest metal Ga at 2.86 Å", "moved_from_there_Å": 0.22, "initial-state_shift_in_r²SCAN_eV": 0.29, "of_which_the_change_from_the_perfect_film_eV": -0.34, "shift_with_the_hole_eV": {"r²SCAN": -0.06, "LAK": -0.12, "HSE06": -0.12}}], "other_atoms_within_4_Å": {"columns": "the atom (and its neighbours), its distance from the defect in Å, its initial-state shift in r²SCAN, and the change in that from the perfect film, in eV", "rows": ["Ga 19 (4 O and 1 H, was 4 O) 1.79 0.23 -0.09", "O 160 (Ga3) 2.43 -0.55 -0.20", "Ga 47 (4 O) 2.69 0.02 -0.22", "O 122 (InGa2Zn) 2.69 0.33 -0.20", "O 116 (Ga3) 2.71 0.27 -0.29", "O 138 (InGa2) 2.86 -0.58 0.02", "O 129 (InGaZn, was InGa2Zn) 2.93 0.14 -0.20", "O 162 (Ga3Zn) 3.10 0.09 -0.16", "O 121 (InGa2Zn) 3.21 -0.21 -0.14", "Ga 43 (4 O) 3.39 -0.05 -0.07", "O 100 (Ga3) 3.43 0.78 -0.16", "Ga 40 (5 O) 3.44 0.17 -0.40", "O 108 (InGa2) 3.46 0.12 -0.13", "Ga 24 (4 O, was 5 O) 3.50 0.07 -0.02", "O 127 (InGa2) 3.60 -0.24 -0.01", "Ga 49 (5 O) 3.62 -0.40 -0.03", "Ga 54 (5 O) 3.64 0.14 -0.10", "O 113 (InGa2) 3.64 -0.03 -0.22", "Ga 30 (4 O) 3.69 0.26 0.10", "O 81 (Ga2Zn) 3.84 -0.13 0.00", "Ga 16 (5 O) 3.99 -0.43 -0.01"]}, "initial-state_shifts_in_r²SCAN_of_the_cell's_102_O": {"mean_change_from_the_perfect_film_of_the_13_within_4_Å_eV": -0.2, "greatest_eV": {"here": 0.78, "at_the_same_sites_in_the_perfect_film": 1.32}, "number_over_+0.8_eV": {"here": 0, "at_the_same_sites_in_the_perfect_film": 2}}, "rough_addition_to_the_shifts_beside_the_defect_if_it_were_alone,_with_no_background_or_free_carriers,_as_a_point_charge_in_the_film's_calculated_static_permittivity_eV": -0.22, "mean_seconds_for_one_hole_on_16_vCPUs,_with_the_last_two_starting_from_r²SCAN's_orbitals": {"the start in PBEsol": 298, "r²SCAN": 467, "LAK": 405, "HSE06": 2571}, "run_times": ["r²SCAN ground state, with core levels and field gradients, in VASP, 2 runs (174 to 175 atoms): 453 to 765 s each on 16 vCPUs (AMD EPYC).", "single points with a core hole in r²SCAN, then LAK, then HSE06, in VASP, 2 runs (175 atoms): 3,372 to 4,113 s each on 16 vCPUs (AMD EPYC, Intel Xeon).", "LAK ground state, with core levels and field gradients, in VASP (175 atoms): 1,180 s on 16 vCPUs (AMD EPYC).", "HSE06 ground state, with core levels and field gradients, in VASP (175 atoms): 3,143 s on 16 vCPUs (Intel Xeon)."]}